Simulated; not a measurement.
{"series": "Responses to fields and strains: GaN with n Lu on cation sites, in a cell of 48 formula units, as a film at +3% strain", "what_changes": "the number n", "about": "These values are gathered from the members' own records, and the series may have further members that aren't given here. A pair of members is compared in the methods that have both. The methods disagree on it if two put it in opposite orders, each by more than any stated margin, and it's otherwise too close to tell if one is within that margin. Signs are counted likewise. A percentage is null where the mean size is within the margin. Agreement between methods doesn't show that they're right.", "quantities": [{"quantity": "the wurtzite phase's static permittivity along c", "methods_and_checks": ["DFT, for one domain at 0 K, from structures that the learned potential PET-MAD proposed. Each functional has its own relaxations. Against measurements, the static permittivity of stress-free cells in r²SCAN+rVV10 had errors of +0 to +1% (2 values) in GaN."], "members": [{"member": "n = 0 (Ga48N48)", "r²SCAN+rVV10": 10.91, "r²SCAN": 10.96, "PBEsol": 11.63, "LDA": 11.11}, {"member": "n = 4 (Ga44Lu4N48)", "r²SCAN+rVV10": 11.9, "r²SCAN": 11.95, "PBEsol": 12.68, "LDA": 12.17}, {"member": "n = 8 (Ga40Lu8N48)", "r²SCAN+rVV10": 12.92, "r²SCAN": 12.95, "PBEsol": 13.75, "LDA": 13.26}, {"member": "n = 16 (Ga32Lu16N48)", "r²SCAN+rVV10": 15.29, "r²SCAN": 15.31, "PBEsol": 16.31, "LDA": 15.8}], "agreement": {"margin": 0.05, "all methods": {"on_each_member's_sign": {"agree": 4, "disagree": 0}, "on_each_pair's_order": {"agree": 6, "disagree": 0}}, "r²SCAN against r²SCAN+rVV10": {"on_each_member's_sign": {"agree": 4, "disagree": 0}, "on_each_pair's_order": {"agree": 6, "disagree": 0}, "mean_difference": 0.0375, "mean_absolute_difference_as_percent_of_the_mean_size": 0.3, "mean_absolute_difference_in_changes_between_members_as_percent_of_their_mean_size": 0.8}, "PBEsol against r²SCAN+rVV10": {"on_each_member's_sign": {"agree": 4, "disagree": 0}, "on_each_pair's_order": {"agree": 6, "disagree": 0}, "mean_difference": 0.837, "mean_absolute_difference_as_percent_of_the_mean_size": 6.6, "mean_absolute_difference_in_changes_between_members_as_percent_of_their_mean_size": 6.7}, "LDA against r²SCAN+rVV10": {"on_each_member's_sign": {"agree": 4, "disagree": 0}, "on_each_pair's_order": {"agree": 6, "disagree": 0}, "mean_difference": 0.33, "mean_absolute_difference_as_percent_of_the_mean_size": 2.6, "mean_absolute_difference_in_changes_between_members_as_percent_of_their_mean_size": 7.1}}}, {"quantity": "the wurtzite phase's e33, in C/m²", "methods_and_checks": ["DFT, for one domain at 0 K, from structures that the learned potential PET-MAD proposed. Each functional has its own relaxations. This quantity wasn't checked against measurements in GaN."], "members": [{"member": "n = 0 (Ga48N48)", "r²SCAN+rVV10": 1.14, "r²SCAN": 1.08, "PBEsol": 1.1, "LDA": 1.15}, {"member": "n = 4 (Ga44Lu4N48)", "r²SCAN+rVV10": 1.55, "r²SCAN": 1.48, "PBEsol": 1.53, "LDA": 1.6}, {"member": "n = 8 (Ga40Lu8N48)", "r²SCAN+rVV10": 1.92, "r²SCAN": 1.84, "PBEsol": 1.91, "LDA": 2.0}, {"member": "n = 16 (Ga32Lu16N48)", "r²SCAN+rVV10": 2.52, "r²SCAN": 2.45, "PBEsol": 2.57, "LDA": 2.66}], "agreement": {"margin": 0.015, "all methods": {"on_each_member's_sign": {"agree": 4, "disagree": 0}, "on_each_pair's_order": {"agree": 6, "disagree": 0}}, "r²SCAN against r²SCAN+rVV10": {"on_each_member's_sign": {"agree": 4, "disagree": 0}, "on_each_pair's_order": {"agree": 6, "disagree": 0}, "mean_difference": -0.07, "mean_absolute_difference_as_percent_of_the_mean_size": 3.9, "mean_absolute_difference_in_changes_between_members_as_percent_of_their_mean_size": 1.3}, "PBEsol against r²SCAN+rVV10": {"on_each_member's_sign": {"agree": 4, "disagree": 0}, "on_each_pair's_order": {"agree": 6, "disagree": 0}, "mean_difference": -0.005, "mean_absolute_difference_as_percent_of_the_mean_size": 1.7, "mean_absolute_difference_in_changes_between_members_as_percent_of_their_mean_size": 6.2}, "LDA against r²SCAN+rVV10": {"on_each_member's_sign": {"agree": 4, "disagree": 0}, "on_each_pair's_order": {"agree": 6, "disagree": 0}, "mean_difference": 0.07, "mean_absolute_difference_as_percent_of_the_mean_size": 3.9, "mean_absolute_difference_in_changes_between_members_as_percent_of_their_mean_size": 9.3}}}, {"quantity": "the wurtzite phase's d33 with its plane clamped, in pm/V", "methods_and_checks": ["DFT, for one domain at 0 K, from structures that the learned potential PET-MAD proposed. Each functional has its own relaxations. This quantity wasn't checked against measurements in GaN."], "members": [{"member": "n = 0 (Ga48N48)", "r²SCAN+rVV10": 3.33, "r²SCAN": 3.19, "PBEsol": 3.39, "LDA": 3.33}, {"member": "n = 4 (Ga44Lu4N48)", "r²SCAN+rVV10": 5.38, "r²SCAN": 5.16, "PBEsol": 5.62, "LDA": 5.51}, {"member": "n = 8 (Ga40Lu8N48)", "r²SCAN+rVV10": 7.8, "r²SCAN": 7.51, "PBEsol": 8.29, "LDA": 8.12}, {"member": "n = 16 (Ga32Lu16N48)", "r²SCAN+rVV10": 13.27, "r²SCAN": 13.0, "PBEsol": 14.63, "LDA": 14.15}], "agreement": {"margin": 0.05, "all methods": {"on_each_member's_sign": {"agree": 4, "disagree": 0}, "on_each_pair's_order": {"agree": 6, "disagree": 0}}, "r²SCAN against r²SCAN+rVV10": {"on_each_member's_sign": {"agree": 4, "disagree": 0}, "on_each_pair's_order": {"agree": 6, "disagree": 0}, "mean_difference": -0.23, "mean_absolute_difference_as_percent_of_the_mean_size": 3.1, "mean_absolute_difference_in_changes_between_members_as_percent_of_their_mean_size": 1.6}, "PBEsol against r²SCAN+rVV10": {"on_each_member's_sign": {"agree": 4, "disagree": 0}, "on_each_pair's_order": {"agree": 6, "disagree": 0}, "mean_difference": 0.538, "mean_absolute_difference_as_percent_of_the_mean_size": 7.2, "mean_absolute_difference_in_changes_between_members_as_percent_of_their_mean_size": 12.9}, "LDA against r²SCAN+rVV10": {"on_each_member's_sign": {"agree": 4, "disagree": 0}, "on_each_pair's_order": {"agree": 6, "disagree": 0}, "mean_difference": 0.333, "mean_absolute_difference_as_percent_of_the_mean_size": 4.5, "mean_absolute_difference_in_changes_between_members_as_percent_of_their_mean_size": 8.8}}}, {"quantity": "the wurtzite phase's thickness coupling kt², in %", "methods_and_checks": ["DFT, for one domain at 0 K, from structures that the learned potential PET-MAD proposed. Each functional has its own relaxations. This quantity wasn't checked against measurements in GaN."], "members": [{"member": "n = 0 (Ga48N48)", "r²SCAN+rVV10": 3.8, "r²SCAN": 3.4, "PBEsol": 3.5, "LDA": 3.8}, {"member": "n = 4 (Ga44Lu4N48)", "r²SCAN+rVV10": 7.3, "r²SCAN": 6.7, "PBEsol": 7.1, "LDA": 7.6}, {"member": "n = 8 (Ga40Lu8N48)", "r²SCAN+rVV10": 11.6, "r²SCAN": 10.8, "PBEsol": 11.5, "LDA": 12.1}, {"member": "n = 16 (Ga32Lu16N48)", "r²SCAN+rVV10": 19.8, "r²SCAN": 19.0, "PBEsol": 20.6, "LDA": 21.2}], "agreement": {"margin": 0.15, "all methods": {"on_each_member's_sign": {"agree": 4, "disagree": 0}, "on_each_pair's_order": {"agree": 6, "disagree": 0}}, "r²SCAN against r²SCAN+rVV10": {"on_each_member's_sign": {"agree": 4, "disagree": 0}, "on_each_pair's_order": {"agree": 6, "disagree": 0}, "mean_difference": -0.65, "mean_absolute_difference_as_percent_of_the_mean_size": 6.1, "mean_absolute_difference_in_changes_between_members_as_percent_of_their_mean_size": 2.7}, "PBEsol against r²SCAN+rVV10": {"on_each_member's_sign": {"agree": 4, "disagree": 0}, "on_each_pair's_order": {"agree": 6, "disagree": 0}, "mean_difference": 0.05, "mean_absolute_difference_as_percent_of_the_mean_size": 3.3, "mean_absolute_difference_in_changes_between_members_as_percent_of_their_mean_size": 6.5}, "LDA against r²SCAN+rVV10": {"on_each_member's_sign": {"agree": 4, "disagree": 0}, "on_each_pair's_order": {"agree": 6, "disagree": 0}, "mean_difference": 0.55, "mean_absolute_difference_as_percent_of_the_mean_size": 5.2, "mean_absolute_difference_in_changes_between_members_as_percent_of_their_mean_size": 8.4}}}, {"quantity": "the wurtzite phase's C33, in GPa", "methods_and_checks": ["DFT, for one domain at 0 K, from structures that the learned potential PET-MAD proposed. Each functional has its own relaxations. Against measurements, the stiffness of stress-free cells in r²SCAN+rVV10 had errors of −2 to +5% (5 values) in GaN."], "members": [{"member": "n = 0 (Ga48N48)", "r²SCAN+rVV10": 343.0, "r²SCAN": 340.0, "PBEsol": 324.0, "LDA": 347.0}, {"member": "n = 4 (Ga44Lu4N48)", "r²SCAN+rVV10": 289.0, "r²SCAN": 287.0, "PBEsol": 272.0, "LDA": 290.0}, {"member": "n = 8 (Ga40Lu8N48)", "r²SCAN+rVV10": 246.0, "r²SCAN": 245.0, "PBEsol": 231.0, "LDA": 246.0}, {"member": "n = 16 (Ga32Lu16N48)", "r²SCAN+rVV10": 190.0, "r²SCAN": 188.0, "PBEsol": 176.0, "LDA": 188.0}], "agreement": {"margin": 1.5, "all methods": {"on_each_member's_sign": {"agree": 4, "disagree": 0}, "on_each_pair's_order": {"agree": 6, "disagree": 0}}, "r²SCAN against r²SCAN+rVV10": {"on_each_member's_sign": {"agree": 4, "disagree": 0}, "on_each_pair's_order": {"agree": 6, "disagree": 0}, "mean_difference": -2.0, "mean_absolute_difference_as_percent_of_the_mean_size": 0.7, "mean_absolute_difference_in_changes_between_members_as_percent_of_their_mean_size": 1.2}, "PBEsol against r²SCAN+rVV10": {"on_each_member's_sign": {"agree": 4, "disagree": 0}, "on_each_pair's_order": {"agree": 6, "disagree": 0}, "mean_difference": -16.2, "mean_absolute_difference_as_percent_of_the_mean_size": 6.1, "mean_absolute_difference_in_changes_between_members_as_percent_of_their_mean_size": 3.4}, "LDA against r²SCAN+rVV10": {"on_each_member's_sign": {"agree": 4, "disagree": 0}, "on_each_pair's_order": {"agree": 6, "disagree": 0}, "mean_difference": 0.75, "mean_absolute_difference_as_percent_of_the_mean_size": 0.7, "mean_absolute_difference_in_changes_between_members_as_percent_of_their_mean_size": 3.8}}}]}